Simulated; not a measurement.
{"property": "hyperfine couplings of a paramagnetic defect, as ESR and ENDOR would see them", "host": "wurtzite GaN", "formula": "GaN", "defect": "Al on a site of Ga next to F on a site of N", "symbol": "Al_Ga–F_N", "charge": 1, "spin_S": "1/2", "method": "Every coupling is calculated by DFT, and not measured, in the plane-wave PAW program VASP 6.6.1 (a patched build), with the tensors as in Szász, Hornos, Marsman and Gali (Phys. Rev. B 88, 075202). Each is under its method's name: the screened hybrid HSE06; DD-PBE0, an unscreened hybrid with a share of 1/ε∞ = 0.184 of exact exchange (with ε∞ from r²SCAN in our DFT code); the meta-GGA r²SCAN; or the GGA PBEsol. With less exact exchange a trapped carrier tends to spread further. The cell has 156 sites, on r²SCAN's lattice from our DFT code, with one mean-value k-point, a cutoff of 405 eV and the PAW files Al_GW, F, Ga_d_GW and N. The starting structure and the spin came from an earlier search over sites, shapes and spins, in r²SCAN and HSE06 in our DFT code. HSE06 relaxed it at that spin, aiming at forces under 0.05 eV/Å. Each method was then made self-consistent at that one structure and spin, from HSE06's orbitals. To show the one k-point's error, which is probably smaller in the hybrids, PBEsol was also run on a 2×2×2 Monkhorst–Pack mesh. The contact term includes VASP's perturbative term for the core's polarisation at F and N, which VASP finds with a GGA's potential in every method. It leaves out the frozen core's polarisation at Al and Ga. The calculation is scalar-relativistic, with no spin–orbit coupling, and so has no g shift and no orbital term. It has no vibrations either. Nuclear spins, moments and abundances are from EasySpin's table, after Stone (IAEA INDC(NDS)-0658 and 0650).", "lab_check": "For nuclei other than transition-metal guests' own, the method passed its check against 73 measured couplings of 45 centres: HSE06's median error in a coupling's size was 7%, with 65 within 30%. DD-PBE0's was 7%, r²SCAN's 10% and PBEsol's 19%. HSE06's median error in 16 measured quadrupole couplings' sizes was 8%, and 58 of 71 centres had the point group of their source's model. Signs weren't checked, and many of the measured values were read from abstracts or from others' tables. Another 8 measured centres have no finished calculation.", "known_error": "In tests in HSE06 on a few centres, the largest coupling of the atom with the most spin changed by up to 7% in a cell twice as large (5 centres, in SiC, AlN, Si₃N₄ and HfO₂), by up to 3% with a higher cutoff and finer grids (9 centres), and by under 1% when relaxed further (10). In the first two of those tests, weaker couplings changed by up to 11% and 6%. All of those were at the Γ point. For five more centres in smaller cells of InGaZnO₄, In₂O₃ and ZnO, three of them at a mean-value point, the higher cutoff and finer grids changed none by over 4%. In narrower gaps the spin reaches further, and the errors are larger: for Se⁺ in Si, in PBEsol, 512 sites on a mesh changed the nearest Si's coupling by about 20%, and a weaker one by over a factor of two. Each PAW file was tested on a few small radicals or free ions, against all-electron X2C in PySCF in the same functional, with the coupling's operator by our own code. Each isotope below has VASP's error in a for the worst test with s-like spin, and for the worst with pure p or d spin, whose a comes from polarisation alone, where there was such a test. Those errors are percentages of the all-electron HSE06 value, and a positive one lies on the side away from zero. With p or d spin, much of r²SCAN's and PBEsol's difference from HSE06 in a is this error in the core's treatment, so b and the atoms' spins compare the functionals more fairly. The field gradients weren't tested in that way. Quadrupole couplings of B, Zn, Ga, Ge and In may be somewhat off. Searching 61 defects again, with three times the random moves, found a lower state at 7 of their 183 stable charges (4%).", "definitions": "Couplings are for H = S·A·I, with the state's whole spin S, and include the sign of the isotope's magnetic moment. The isotropic part a is the contact term. The axial part b is half of the dipolar principal value of largest size, so an axial tensor has a + 2b along its axis and a − b across it. At g = 2, 28.0 MHz splits a line by 1 mT. Vzz is the electric field gradient's principal value of largest size, and η is |Vxx − Vyy|/|Vzz|. In the methods other than HSE06, b and Vzz are from the principal values whose axes lie nearest to HSE06's. An atom's spin is the net spin, in electrons, of all the space that is nearer to it than to any other atom, so a vacancy's is shared among its neighbours. The parts by angular momentum are those within its PAW sphere, which misses much of a diffuse orbital and can take in some of a neighbour's. Places are in Å from the defect's middle. They and the axes are in the Cartesian frame of the primitive cell below. A small v is a vacancy.", "notes": ["In the search this charge was never the lowest, at any Fermi level in the gap, so it would be seen only out of equilibrium, as after light or irradiation.", "The quadrupole coupling of Al may be somewhat too small, through its PAW file."], "structure_in_HSE06": {"in_words": "One Al lies on a 4-fold site of Ga, with 1 F at 1.81 Å and 3 N at 1.85 to 1.86 Å. One F lies 0.65 Å from a 4-fold site of N, with 1 Al at 1.81 Å, 3 Ga at 2.17 to 2.66 Å and 2 N at 2.72 to 2.74 Å. Those two atoms are 1.81 Å apart.", "atoms_as_element_x_y_z_spin": ["Al -0.17 0.11 -0.88 0.01", "F 0.17 -0.11 0.88 0.13", "N 1.37 1.05 -1.29 0.00", "N -0.21 -1.70 -1.29 0.00", "N -1.75 1.02 -1.23 0.01", "Ga -0.22 -1.90 2.05 0.06", "Ga 1.53 1.16 2.05 0.06", "Ga -1.87 1.11 2.08 0.34"]}, "spin_on_all_atoms_by_element": {"HSE06": {"Al": 0.01, "F": 0.13, "Ga": 0.52, "N": 0.34}, "DD-PBE0": {"Al": 0.01, "F": 0.13, "Ga": 0.51, "N": 0.35}, "r²SCAN": {"Al": 0.0, "F": 0.13, "Ga": 0.5, "N": 0.37}, "PBEsol": {"Al": 0.01, "F": 0.12, "Ga": 0.49, "N": 0.38}, "PBEsol on the mesh": {"Al": 0.01, "F": 0.12, "Ga": 0.49, "N": 0.38}}, "isotopes": {"¹⁹F": {"I": "1/2", "γ/2π_MHz/T": 40.078, "natural_abundance_percent": 100.0, "tests_on_radicals": {"with s-like spin": {"all_electron_a_in_HSE06_MHz": 999, "VASP's_error_percent": {"HSE06": -1, "r²SCAN": 7, "PBEsol": 0}}, "with pure p spin": {"all_electron_a_in_HSE06_MHz": 153, "VASP's_error_percent": {"HSE06": 32, "r²SCAN": 205, "PBEsol": 59}}, "VASP's_error_in_b_in_HSE06_percent": 1}}, "²⁷Al": {"I": "5/2", "γ/2π_MHz/T": 11.103, "Q_barn": 0.1466, "natural_abundance_percent": 100.0, "tests_on_radicals": {"with s-like spin": {"all_electron_a_in_HSE06_MHz": 640, "VASP's_error_percent": {"HSE06": -1, "r²SCAN": -5, "PBEsol": 0}}, "with pure p spin": {"all_electron_a_in_HSE06_MHz": -118, "VASP's_error_percent": {"HSE06": 4, "r²SCAN": 11, "PBEsol": -4}}, "VASP's_error_in_b_in_HSE06_percent": 0}}, "⁶⁹Ga": {"I": "3/2", "γ/2π_MHz/T": 10.248, "Q_barn": 0.171, "natural_abundance_percent": 60.108, "tests_on_radicals": {"with s-like spin": {"all_electron_a_in_HSE06_MHz": 1783, "VASP's_error_percent": {"HSE06": -1, "r²SCAN": -3, "PBEsol": 0}}, "with pure p spin": {"all_electron_a_in_HSE06_MHz": -310, "VASP's_error_percent": {"HSE06": 22, "r²SCAN": 31, "PBEsol": 5}}, "VASP's_error_in_b_in_HSE06_percent": -2}}, "¹⁴N": {"I": "1", "γ/2π_MHz/T": 3.078, "Q_barn": 0.02044, "natural_abundance_percent": 99.632, "tests_on_radicals": {"with s-like spin": {"all_electron_a_in_HSE06_MHz": 127, "VASP's_error_percent": {"HSE06": 2, "r²SCAN": 13, "PBEsol": 5}}, "with pure p spin": {"all_electron_a_in_HSE06_MHz": 26.2, "VASP's_error_percent": {"HSE06": 6, "r²SCAN": 67, "PBEsol": 22}}, "VASP's_error_in_b_in_HSE06_percent": 3}}}, "about_the_shells": "No symmetry was imposed on the runs. The approximate point group has those of the crystal's operations that keep the nearby atoms within 0.07 Å (0.2 Å in a flexible network, if its bonds match), and the main spins and their couplings within 15%, in HSE06 or on a mesh if one was run. Spins and tensors are averaged over it, since the supercell and its k-point often have less symmetry than the defect. Where they split like nuclei by more than that, the group found is too low. A shell is the nuclei of one element that lie about as far from the defect's middle and whose principal values match within about 5% of the largest, by symmetry or by chance. Its values are their mean, and its place, neighbours and axis are those of one of them. Only the defect's own atoms, those with the most spin and the most strongly coupled are given, and none that lies nearly as close to the defect's image in the next cell. The values are for one frozen structure, whose spin can be gathered on fewer atoms than ESR finds. A real centre that hops or tunnels between like distortions shows their average, and one on another of the host's sites may differ.", "approximate_point_group": "Cs", "shells": [{"nucleus": "¹⁹F", "count": 1, "role": "the defect's own", "place_Å": "0.17 -0.11 0.88", "from_the_nearest_atom_with_the_most_spin_Å": 2.66, "neighbours": "1 Al at 1.81 Å", "spin_on_each_atom": {"HSE06": 0.134, "DD-PBE0": 0.132, "r²SCAN": 0.127, "PBEsol": 0.124, "PBEsol on the mesh": 0.124}, "spin_in_its_sphere_in_HSE06": {"s": 0.015, "p": 0.033}, "isotropic_a_MHz": {"HSE06": 1507, "DD-PBE0": 1494, "r²SCAN": 1407, "PBEsol": 1424, "PBEsol on the mesh": 1427}, "core's_part_of_a_in_HSE06_MHz": -27.9, "axial_b_MHz": {"HSE06": 92.5, "DD-PBE0": 91.3, "r²SCAN": 92.6, "PBEsol": 83.7, "PBEsol on the mesh": 84.2}, "principal_values_in_HSE06_MHz": [1692, 1416, 1413], "axis_of_b_in_HSE06": "-0.57 0.33 0.75"}, {"nucleus": "²⁷Al", "count": 1, "role": "the defect's own", "place_Å": "-0.17 0.11 -0.88", "from_the_nearest_atom_with_the_most_spin_Å": 3.56, "neighbours": "1 F at 1.81 Å and 3 N at 1.85 to 1.86 Å", "spin_on_each_atom": {"HSE06": 0.005, "DD-PBE0": 0.005, "r²SCAN": 0.004, "PBEsol": 0.006, "PBEsol on the mesh": 0.006}, "spin_in_its_sphere_in_HSE06": {"p": 0.002}, "isotropic_a_MHz": {"HSE06": 1.42, "DD-PBE0": 1.79, "r²SCAN": 1.97, "PBEsol": 3.54, "PBEsol on the mesh": 3.48}, "axial_b_MHz": {"HSE06": 1.47, "DD-PBE0": 1.49, "r²SCAN": 1.33, "PBEsol": 1.52, "PBEsol on the mesh": 1.51}, "principal_values_in_HSE06_MHz": [4.35, -0.16, 0.06], "axis_of_b_in_HSE06": "0.07 -0.04 1.00", "quadrupole_coupling_eQVzz/h_MHz": {"HSE06": 18.1, "DD-PBE0": 18.0, "r²SCAN": 17.5, "PBEsol": 17.4, "PBEsol on the mesh": 17.5}, "η_in_HSE06": 0.1}, {"nucleus": "⁶⁹Ga", "count": 1, "role": "the one with the most spin in HSE06", "place_Å": "-1.87 1.11 2.08", "neighbours": "3 N at 1.94 Å", "spin_on_each_atom": {"HSE06": 0.335, "DD-PBE0": 0.323, "r²SCAN": 0.332, "PBEsol": 0.282, "PBEsol on the mesh": 0.281}, "spin_in_its_sphere_in_HSE06": {"s": 0.078, "p": 0.125, "d": 0.005}, "isotropic_a_MHz": {"HSE06": 1499, "DD-PBE0": 1454, "r²SCAN": 1580, "PBEsol": 1284, "PBEsol on the mesh": 1281}, "axial_b_MHz": {"HSE06": 79.5, "DD-PBE0": 77.4, "r²SCAN": 80.0, "PBEsol": 67.6, "PBEsol on the mesh": 67.6}, "principal_values_in_HSE06_MHz": [1658, 1420, 1419], "axis_of_b_in_HSE06": "0.84 -0.48 -0.26", "quadrupole_coupling_eQVzz/h_MHz": {"HSE06": 36.1, "DD-PBE0": 37.4, "r²SCAN": 34.6, "PBEsol": 41.9, "PBEsol on the mesh": 41.8}, "η_in_HSE06": 0.15}, {"nucleus": "⁶⁹Ga", "count": 2, "place_Å": "1.53 1.16 2.05", "from_the_nearest_atom_with_the_most_spin_Å": 3.4, "neighbours": "3 N at 1.89 to 1.91 Å", "spin_on_each_atom": {"HSE06": 0.059, "DD-PBE0": 0.059, "r²SCAN": 0.053, "PBEsol": 0.059, "PBEsol on the mesh": 0.059}, "spin_in_its_sphere_in_HSE06": {"s": 0.006, "p": 0.02, "d": 0.003}, "isotropic_a_MHz": {"HSE06": 104, "DD-PBE0": 113, "r²SCAN": 123, "PBEsol": 144, "PBEsol on the mesh": 145}, "axial_b_MHz": {"HSE06": 14.1, "DD-PBE0": 14.4, "r²SCAN": 13.2, "PBEsol": 14.8, "PBEsol on the mesh": 14.8}, "principal_values_in_HSE06_MHz": [132, 90.3, 89.3], "axis_of_b_in_HSE06": "0.91 0.38 0.19", "quadrupole_coupling_eQVzz/h_MHz": {"HSE06": 80.6, "DD-PBE0": 80.0, "r²SCAN": 79.5, "PBEsol": 77.2, "PBEsol on the mesh": 77.2}, "η_in_HSE06": 0.05}, {"nucleus": "⁶⁹Ga", "count": 2, "place_Å": "-3.41 3.83 1.99", "from_the_nearest_atom_with_the_most_spin_Å": 3.13, "neighbours": "4 N at 1.94 to 1.95 Å", "spin_on_each_atom": {"HSE06": 0.008, "DD-PBE0": 0.008, "r²SCAN": 0.008, "PBEsol": 0.008, "PBEsol on the mesh": 0.008}, "spin_in_its_sphere_in_HSE06": {"s": 0.003, "p": 0.003, "d": 0.002}, "isotropic_a_MHz": {"HSE06": 53.6, "DD-PBE0": 55.7, "r²SCAN": 61.2, "PBEsol": 61.7, "PBEsol on the mesh": 65.2}, "axial_b_MHz": {"HSE06": 2.54, "DD-PBE0": 2.55, "r²SCAN": 2.68, "PBEsol": 2.43, "PBEsol on the mesh": 2.44}, "principal_values_in_HSE06_MHz": [58.7, 51.4, 50.8], "axis_of_b_in_HSE06": "0.87 -0.17 -0.46", "quadrupole_coupling_eQVzz/h_MHz": {"HSE06": -3.57, "DD-PBE0": -3.61, "r²SCAN": -3.56, "PBEsol": -3.71, "PBEsol on the mesh": -3.71}, "η_in_HSE06": 0.93}, {"nucleus": "¹⁴N", "count": 1, "place_Å": "-1.84 1.08 4.01", "from_the_nearest_atom_with_the_most_spin_Å": 1.94, "neighbours": "4 Ga at 1.94 Å", "spin_on_each_atom": {"HSE06": 0.078, "DD-PBE0": 0.078, "r²SCAN": 0.081, "PBEsol": 0.072, "PBEsol on the mesh": 0.073}, "spin_in_its_sphere_in_HSE06": {"s": 0.011, "p": 0.046}, "isotropic_a_MHz": {"HSE06": 31.9, "DD-PBE0": 31.1, "r²SCAN": 34.3, "PBEsol": 27.8, "PBEsol on the mesh": 27.5}, "core's_part_of_a_in_HSE06_MHz": -3.04, "axial_b_MHz": {"HSE06": 3.58, "DD-PBE0": 3.55, "r²SCAN": 3.74, "PBEsol": 3.17, "PBEsol on the mesh": 3.22}, "principal_values_in_HSE06_MHz": [39.1, 28.5, 28.2], "axis_of_b_in_HSE06": "-0.44 0.25 0.86", "quadrupole_coupling_eQVzz/h_MHz": {"HSE06": -0.11, "DD-PBE0": -0.12, "r²SCAN": -0.12, "PBEsol": -0.17, "PBEsol on the mesh": -0.18}, "η_in_HSE06": 0.48}, {"nucleus": "¹⁴N", "count": 2, "place_Å": "-1.82 2.91 1.35", "from_the_nearest_atom_with_the_most_spin_Å": 1.94, "neighbours": "4 Ga at 1.94 to 1.95 Å", "spin_on_each_atom": {"HSE06": 0.049, "DD-PBE0": 0.049, "r²SCAN": 0.051, "PBEsol": 0.048, "PBEsol on the mesh": 0.048}, "spin_in_its_sphere_in_HSE06": {"s": 0.006, "p": 0.028}, "isotropic_a_MHz": {"HSE06": 18.7, "DD-PBE0": 18.4, "r²SCAN": 20.5, "PBEsol": 17.2, "PBEsol on the mesh": 17.4}, "core's_part_of_a_in_HSE06_MHz": -1.87, "axial_b_MHz": {"HSE06": 2.26, "DD-PBE0": 2.28, "r²SCAN": 2.38, "PBEsol": 2.13, "PBEsol on the mesh": 2.1}, "principal_values_in_HSE06_MHz": [23.2, 16.5, 16.4], "axis_of_b_in_HSE06": "-0.46 0.87 -0.16", "quadrupole_coupling_eQVzz/h_MHz": {"HSE06": 0.19, "DD-PBE0": 0.2, "r²SCAN": 0.2, "PBEsol": 0.26, "PBEsol on the mesh": 0.26}, "η_in_HSE06": 0.96}, {"nucleus": "¹⁴N", "count": 2, "place_Å": "1.38 1.05 3.95", "from_the_nearest_atom_with_the_most_spin_Å": 3.75, "neighbours": "4 Ga at 1.91 to 1.97 Å", "spin_on_each_atom": {"HSE06": 0.026, "DD-PBE0": 0.027, "r²SCAN": 0.026, "PBEsol": 0.027, "PBEsol on the mesh": 0.027}, "spin_in_its_sphere_in_HSE06": {"s": 0.004, "p": 0.014}, "isotropic_a_MHz": {"HSE06": 10.8, "DD-PBE0": 11.0, "r²SCAN": 11.1, "PBEsol": 11.4, "PBEsol on the mesh": 11.5}, "core's_part_of_a_in_HSE06_MHz": -0.88, "axial_b_MHz": {"HSE06": 1.15, "DD-PBE0": 1.16, "r²SCAN": 1.2, "PBEsol": 1.09, "PBEsol on the mesh": 1.1}, "principal_values_in_HSE06_MHz": [13.1, 9.7, 9.63], "axis_of_b_in_HSE06": "0.55 0.21 0.81", "quadrupole_coupling_eQVzz/h_MHz": {"HSE06": 0.51, "DD-PBE0": 0.51, "r²SCAN": 0.53, "PBEsol": 0.47, "PBEsol on the mesh": 0.48}, "η_in_HSE06": 0.5}], "agreement_between_methods": {"about": "Each is against HSE06. The overlap is 1 − Σ|s − s′|/Σ(|s| + |s′|) over all atoms, and is 1 where their spins are the same. The counts and the mean are over the shells above that have a principal value of 5 MHz or more in HSE06, and the mean is of the changes' sizes, in the principal value whose axis lies nearest to that of HSE06's largest.", "DD-PBE0": {"overlap_of_the_atoms'_spins": 0.99, "shells_with_the_same_sign_of_a": "7 of 7", "same_strongest_shell": true, "mean_change_in_the_largest_principal_value_percent": 3}, "r²SCAN": {"overlap_of_the_atoms'_spins": 0.97, "shells_with_the_same_sign_of_a": "7 of 7", "same_strongest_shell": false, "mean_change_in_the_largest_principal_value_percent": 8}, "PBEsol": {"overlap_of_the_atoms'_spins": 0.93, "shells_with_the_same_sign_of_a": "7 of 7", "same_strongest_shell": true, "mean_change_in_the_largest_principal_value_percent": 13}}, "host_crystal": {"space_group": "P6_3mc", "primitive_cell_Å": ["3.1839 0.0000 0.0000", "-1.5920 2.7574 0.0000", "0.0000 0.0000 5.1846"], "supercell_matrix": [[3, -1, 1], [-2, -3, 2], [1, -2, -2]], "nearest_image_Å": 12.6}, "run_times": ["a rough start in PBEsol or PBEsol+U, an HSE06 relaxation, and the couplings in HSE06 and then in the three other methods, and in PBEsol on a mesh, in VASP (156 atoms): 11,625 s on 32 vCPUs (Intel Xeon)."]}